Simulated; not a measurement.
{"defect": "interstitial H", "place": "7.9 Å from the electrode's outer plane at interface 1, in the amorphous HfO₂", "stack": "amorphous HfO₂ between W(110) electrodes with 6.2 more O per nm²", "series": ["Interstitial H, in a stack of amorphous HfO₂ between W(110) electrodes with 6.2 more O per nm², by its depth", "Interstitials in the middle of the oxide, in a stack of amorphous HfO₂ between W(110) electrodes with 6.2 more O per nm², by the element", "Interstitial H in the middle of the oxide, for amorphous HfO₂ between electrodes, by the electrode"], "model": "The clean cell has 250 atoms and an area of 114 Å², with sides of 10.4 and 11.0 Å. It repeats the electrode and the oxide with no vacuum, so it's a shorted capacitor with two interfaces, whose outer planes of metal are 19.9 Å apart. The electrode is 5 atomic planes of bcc W(110). It has r²SCAN's lattice. The oxide has 7 O atoms beyond its formula for each interface. So thin a glass lies partly in layers along the electrodes. The learned potential PET-MAD melted the oxide and cooled it over 19 ps to its bulk's density, with springs that kept the electrode whole and the layers from mixing. r²SCAN took the lowest of 3 such stacks, tried 28 local disturbances on it (none of the last round lowered it by over 0.06 eV), and relaxed its atoms and period. It is one model, and a real interface has many structures. A barrier comes from a straight line through the oxide's inner potentials, extended towards the metal, though in a glass they can bend. ", "method": "Plane-wave PAW DFT, with waves that fade out about a cutoff of 510 eV and end at 561, a shifted 2×2×1 k-mesh and 0.2 eV of Gaussian smearing, extrapolated to none. The meta-GGA r²SCAN and the screened hybrid HSE06 each relaxed all the atoms, and the meta-GGA LAK is a single point on r²SCAN's structures. Each functional's last run had a search for lower electronic states, and a free spin unless a note says otherwise. A hybrid gives the oxide the widest gap of these, and is the least suited to the metal. The learned potential PET-MAD relaxed 26 starts at this site. r²SCAN relaxed 3 of the resulting forms, and then the lowest with its ions moved as for a higher and a lower charge. HSE06 began from r²SCAN's lowest, from any near rival of another charge, and with those moves if a level lay near the Fermi level. Before r²SCAN's lowest form was chosen, another learned potential relaxed 64 distortions of the best so far, and r²SCAN relaxed 3 of the new forms that it gave. The lattice is the clean stack's. Every formation energy includes r²SCAN's step to a 4×4×1 mesh, which is −0.02 eV. The oxide's band edges are its bulk's in the same functional, lined up by the potential at its inner atoms. A glass's lie in the tails of its bands. The cell is neutral, so any charge on the defect comes from the electrodes, whose Fermi level sets it. Every value is for this cell's 8.8 × 10¹³ defects per cm², with no correction to a lone defect. Inside the oxide that density favours smaller charges, lowers a positive defect's levels and raises a negative one's. No value has vibrations or temperature.", "known_errors": "Against 10 measured barriers for electrons, in stacks with stoichiometric interfaces, HSE06 was 1.34 eV off on average (42% of their size), mostly too low. That failed our check, as it did no better between like cases than predicting no change. Against 8 measured barriers for electrons, in stacks with oxidised interfaces, HSE06 was 0.80 eV off on average (25% of their size), mostly too low. That failed our check, as it did no better between like cases than predicting no change. A defect's shift of the barrier had the measured sign in 9 of 9 cases in HSE06, as a median over sites, though 7 of those medians were under 0.1 eV. No formation energy or size of a shift was checked. Where this model's barriers differ from a real gate's, a defect inside the oxide can take another charge there, and its energy differs by about its charge times that. In r²SCAN, doubling the cell's area (at one k-point) lowered the formation energies of charged defects inside the oxide by 0.07 to 0.21 eV in HfO₂ (four cases, averaging 3.5% of their mean size) and by 0.4 to 0.5 eV in SiO₂ (three, 23%). It moved two in amorphous Al₂O₃ by −0.1 and +0.7 eV, the second of which had rebuilt the small cell's glass, and two at an interface by up to 0.06 eV. A harder search, from other random starts, agreed within 0.02 eV in 22 of 23 sampled cases, and lowered one O vacancy in a glass by 1.4 eV (23%). Both used only PET-MAD. Further starts from another learned potential lowered 5 of 50 cases by over 0.1 eV, by a median of 0.4 eV (19%) and up to 4.8, and the method says whether this case had those. No search annealed, so a lower form can still be missed, above all in a glass.", "notes": ["In HSE06 and r²SCAN the bonding also changed over 5 Å from the defect (8 bonds), which is particular to this model, and the bands' shifts include that dipole. Atoms there moved by up to 1.0 Å, so in another cell the energy could differ by half an eV or more.", "Only places within 3 to 4 Å of one void were tried, and in a glass a search from 1 Å away has ended half an eV apart."], "conventions": "A formation energy exchanges atoms with H₂ molecules. Edges and peaks count from the Fermi level, and the near atoms' places from the defect, with z rising through the oxide from interface 1 to 2. The barrier runs from the Fermi level to the oxide's conduction edge, and HSE06's is for its own relaxed stack. The bands' shift fades towards a far electrode because the two are shorted. A peak is one in the density of Kohn–Sham states on the oxide's atoms near the defect, between −5 and +2.8 eV, and isn't a charge transition level. An orbital of both spins that lay wholly on those atoms would count as two states. The defect's charge state counts from the clean site, and is inferred from the count of electrons, the spin and the electrode's gain of Bader electrons, where those agree. Other charge states are given if they were found within 0.7 eV in r²SCAN, or 0.35 in HSE06. The electrode's gain is a tenth to four fifths of the charge, since the oxide's polarisation offsets part of it, and its outer layer can take part.", "inferred_charge_state": {"HSE06": "−1", "LAK": "−1", "r²SCAN": "−1"}, "other_charge_states_found_eV_higher": {"LAK": {"+1": 0.71}, "r²SCAN": {"+1": 0.61}}, "agreement_of_the_functionals": {"formation_energy": "the same sign in all, with a spread of 0.33 eV, or 58% of its mean size"}, "relaxed_structure": {"HSE06": {"bonds_angstrom": {"H251": {"Hf169": 1.96, "Hf137": 1.96}}, "new_bonds_between_host_atoms_angstrom": {"Hf95–O140": 2.75, "O99–Hf200": 2.27, "O100–Hf174": 2.24, "O115–Hf153": 2.36, "O119–Hf207": 2.21, "O132–Hf156": 2.13, "Hf135–O238": 2.49, "O149–Hf235": 2.36, "Hf151–O167": 2.4, "Hf151–O209": 2.08, "O152–Hf189": 2.61, "Hf189–O192": 2.14, "O195–Hf203": 2.28}, "broken_bonds_angstrom": {"O115–Hf151": 3.18, "O119–Hf235": 3.54, "Hf122–O192": 3.27, "Hf126–O195": 3.35, "O132–Hf151": 4.4, "O133–Hf227": 3.0, "O150–Hf153": 3.52}, "largest_move_of_a_host_atom_angstrom": {"within 5 Å": 1.38, "beyond": 0.92}, "near_atoms_angstrom": {"H251": [0.0, 0.0, 0.0], "Hf169": [-0.89, 0.43, -1.69], "Hf137": [1.91, 0.12, -0.42], "O209": [0.51, 1.88, -1.09], "O91": [1.07, -1.97, -0.41], "O92": [-2.29, -0.37, -0.48], "O82": [1.03, -0.27, -2.26], "O166": [-0.63, 2.03], "O133": [-1.13, 1.93, 1.39], "O88": [2.05, 1.65, 0.99], "O161": [2.39, -0.78], "Hf126": [-0.98, 0.4, 2.82], "Hf153": [0.5, 3.07, 0.62], "O173": [-1.2, -1.54, -2.56], "Hf156": [1.3, -2.66, 1.51], "Hf193": [0.75, -2.44, -2.3], "O179": [-1.92, 2.23, -1.78]}}, "r²SCAN": {"bonds_angstrom": {"H251": {"Hf169": 1.95, "Hf137": 1.96}}, "new_bonds_between_host_atoms_angstrom": {"W74–O110": 2.35, "Hf95–O140": 2.57, "O96–Hf122": 2.82, "O99–Hf200": 2.28, "O100–Hf174": 2.24, "O115–Hf153": 2.35, "O119–Hf186": 2.82, "O119–Hf207": 2.24, "Hf122–O142": 2.15, "O132–Hf156": 2.13, "Hf135–O238": 2.52, "O149–Hf235": 2.37, "Hf151–O167": 2.34, "Hf151–O209": 2.09, "O152–Hf189": 2.6, "Hf189–O192": 2.14, "O195–Hf203": 2.28}, "broken_bonds_angstrom": {"O115–Hf151": 3.19, "O119–Hf235": 3.51, "Hf122–O192": 3.26, "Hf126–O195": 3.34, "O132–Hf151": 4.39, "O133–Hf227": 2.99, "O150–Hf153": 3.5}, "largest_move_of_a_host_atom_angstrom": {"within 5 Å": 1.4, "beyond": 1.02}}}, "other_minima_without_the_electronic_search": {"HSE06": [{"eV_higher": 0.49, "bonded_to": "one O"}], "r²SCAN": [{"eV_higher": 0.61, "bonded_to": "one O"}, {"eV_higher": 0.77, "bonded_to": "three Hf"}, {"eV_higher": 0.98, "bonded_to": "one Hf and one O"}, {"eV_higher": 1.12, "bonded_to": "one O"}, {"eV_higher": 1.9, "bonded_to": "one O"}]}, "electrons": {"HSE06": {"oxide_edges_nearest_the_defect_in_the_clean_stack_eV": {"valence": -4.15}, "those_edges_as_the_layer_of_defects_shifts_them_eV": {"valence": -3.62, "conduction": 1.94}, "peaks_that_it_adds_in_that_gap": [{"eV": -3.2, "state": "filled", "states_on_the_near_atoms": 1.5, "mostly_on": ["H251", "O91", "O209"]}], "bader_electrons_gained_by_the_electrode": -0.39, "bader_charges": {"H251": -0.54, "Hf169": 2.65, "Hf137": 2.69}, "their_changes_from_the_clean_stack": {"Hf169": -0.09, "Hf137": -0.06}, "spin_on_the_near_atoms_muB": 0.0, "shift_of_the_oxide's_bands_eV_by_distance_from_that_interface": {"4 Å": 0.17, "7 Å": 0.55, "11 Å": 0.32, "14 Å": 0.23, "16 Å": 0.15}}, "LAK": {"oxide_edges_nearest_the_defect_in_the_clean_stack_eV": {"valence": -3.51}, "those_edges_as_the_layer_of_defects_shifts_them_eV": {"valence": -2.94, "conduction": 1.64}, "peaks_that_it_adds_in_that_gap": [{"eV": -2.74, "state": "filled", "states_on_the_near_atoms": 1.1, "mostly_on": ["H251", "O209", "O91"]}], "bader_electrons_gained_by_the_electrode": -0.41, "bader_charges": {"H251": -0.57, "Hf169": 2.67, "Hf137": 2.71}, "their_changes_from_the_clean_stack": {"Hf169": -0.08, "Hf137": -0.05}, "spin_on_the_near_atoms_muB": 0.0, "shift_of_the_oxide's_bands_eV_by_distance_from_that_interface": {"4 Å": 0.2, "7 Å": 0.57, "11 Å": 0.34, "14 Å": 0.22, "16 Å": 0.15}}, "r²SCAN": {"oxide_edges_nearest_the_defect_in_the_clean_stack_eV": {"valence": -3.4}, "those_edges_as_the_layer_of_defects_shifts_them_eV": {"valence": -2.86, "conduction": 1.58}, "peaks_that_it_adds_in_that_gap": [{"eV": -2.6, "state": "filled", "states_on_the_near_atoms": 1.2, "mostly_on": ["H251", "O209", "O91"]}], "bader_electrons_gained_by_the_electrode": -0.38, "bader_charges": {"H251": -0.54, "Hf169": 2.61, "Hf137": 2.65}, "their_changes_from_the_clean_stack": {"Hf169": -0.08, "Hf137": -0.05}, "spin_on_the_near_atoms_muB": 0.0, "shift_of_the_oxide's_bands_eV_by_distance_from_that_interface": {"4 Å": 0.19, "7 Å": 0.55, "11 Å": 0.33, "14 Å": 0.21, "16 Å": 0.15}}}, "run_times": ["search of the defect's forms with the learned potential PET-MAD (251 atoms): 290 s on 16 vCPUs (AMD EPYC).", "relaxation with r²SCAN, 2 runs (250 atoms): 175 to 801 s each on 16 vCPUs (AMD EPYC).", "single point with r²SCAN, 5 runs (250 to 251 atoms): 482 to 2,648 s each on 32 vCPUs (AMD EPYC, Intel Xeon).", "relaxation with r²SCAN, 8 runs (251 atoms): 398 to 2,553 s each on 32 vCPUs (AMD EPYC, Intel Xeon).", "relaxations with a learned potential, and not DFT (251 atoms): 14 s on one shared H100.", "single point with HSE06, 2 runs (250 to 251 atoms): 222 to 263 s each on one H100.", "relaxation with HSE06 (250 atoms): 52 s on one H200.", "single point with HSE06 (250 atoms): 226 s on one H200.", "relaxation with HSE06, 3 runs (250 to 251 atoms): 44 to 90 s each on one H100.", "single point with LAK, 3 runs (250 to 251 atoms): 974 to 6,266 s each on 32 vCPUs (AMD EPYC, Intel Xeon)."]}